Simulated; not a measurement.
{"formula": "BaSnF6", "space_group": "Cmme", "property": "relaxed structure and formation energy", "method": {"name": "r²SCAN", "program": "dft", "known_error": "On oxides and halides in our tests, it missed measured formation enthalpies by 0.07 eV per atom and volumes by 1% on average. Its competing phases and elements may have used any of our builds. Put on one zero, their energies agreed within 0.13 meV per atom in nine of ten, but about one magnetic run in fifty ended in another state."}, "notes": ["The values with spin–orbit coupling rest on a further run, with no atom moved. All the others leave it out.", "The hull is built from a list of measured and predicted phases of these elements, in the same method. Most of those were relaxed by a learned potential and then loosely by DFT, which in a few left the potential's cell as it was.", "A label such as F1 counts that element's sites, in the structure's order.", "The formation energy is relative to bcc Ba, grey Sn and F₂ molecules.", "The gap of a halide in r²SCAN is typically 25 to 35% too narrow, by our tests."], "structure": {"cell": {"a": 7.617, "b": 11.361, "c": 5.436}, "sites": [["Ba", "4g", 0, 0.25, 0.4387], ["Sn", "4a", 0.25, 0, 0], ["F", "8m", 0, 0.0663, 0.1589], ["F", "16o", 0.195, 0.1252, 0.7551]], "relaxed_in": "r²SCAN", "before_relaxation": {"source": "a calculated one from the Open Quantum Materials Database", "space_group": "Cmme", "cell": {"a": 7.492, "b": 11.403, "c": 5.221}, "sites": [["Ba", "4g", 0, 0.25, 0.4223], ["Sn", "4a", 0.25, 0, 0], ["F", "8m", 0, 0.0553, 0.1853], ["F", "16o", 0.1937, 0.132, 0.7572]]}}, "values": {"formation_energy_eV_per_atom": -3.294, "energy_above_hull_meV_per_atom": 75, "cohesive_energy_eV_per_atom": 4.62, "band_gap_eV": 5.54, "gap_is_direct": false, "least_direct_gap_eV": 5.59, "density_g_per_cm3": 5.22, "volume_Å3_per_atom": 14.7, "magnetic_order": "none", "formation_energy_with_spin_orbit_eV_per_atom": -3.291, "band_gap_with_spin_orbit_eV": 5.53, "least_direct_gap_with_spin_orbit_eV": 5.58, "dimensions_of_bonding": 3, "is_polar": false, "nearest_neighbours_Å": {"Sn–F": 1.99, "Ba–F": 2.58}, "neighbours": {"Ba": "10 F (2 at 2.58, 4 at 2.68 and 4 at 2.92 Å)", "Sn": "8 F (4 at 1.99 and 4 at 2.22 Å)", "F1": "2 Sn at 2.22 Å (118° apart) and 1 Ba at 2.58 Å", "F2": "1 Sn at 1.99 Å and 2 Ba at 2.68 and 2.92 Å"}, "shortest_distances_of_other_pairs_Å": {"Sn–Sn": 3.81, "Ba–Ba": 3.87}, "lowest_mixture_of_other_formulas": [{"formula": "Ba2SnF8", "space_group": "C2/m", "share_of_atoms": 0.688, "formation_energy_eV_per_atom": -3.557, "structure_is_from": "Alexandria"}, {"formula": "SnF4", "space_group": "I4/mmm", "share_of_atoms": 0.312, "formation_energy_eV_per_atom": -2.623, "structure_is_from": "the Materials Project"}], "energy_above_that_mixture_meV_per_atom": -30}, "notes_on_the_results": {"notes": ["DFT reaches this structure both by itself and after a learned potential has taken the relaxation's first steps. No distortion of lower symmetry was looked for, except any that an order of spins or orbitals brings, so the crystal may be unstable against one.", "Through its 10 F, Ba shares faces with 2 Ba, edges with 4 Sn, and corners with 4 Sn. Through its 8 F, Sn shares edges with 4 Ba and 2 Sn, and corners with 4 Ba.", "The crystal lies 75 meV per atom above another structure of this formula, one from the Materials Project in space group R-3. That structure has a formation energy of −3.370 eV per atom and 14.6 Å³ per atom, and is listed with 8 atoms in its primitive cell. On its own mesh of k-points, that structure's gap is 6.4 eV in r²SCAN. The Materials Project or the COD lists a sample in that space group.", "No moments survive from a start with parallel spins.", "The band gap is indirect, from the zone-boundary point k = (0, 1, 0.5) to Γ. The least direct gap lies at Γ. Here k is in the reciprocal axes of the conventional cell."]}, "run_times": {"relaxation_and_ground_state": ["The learned potential PET-MAD, first guess at the structure, which DFT may not use (16 atoms): 15 s on 4 vCPUs (AMD EPYC).", "r²SCAN single point, 4 runs (16 atoms): from 5 s (24 k-points) to 14 s (192 k-points) on 4 vCPUs (AMD EPYC), summing to 42 s.", "r²SCAN relaxation, 2 runs (16 atoms, 6 steps): 9 s (36 k-points) and 10 s (48 k-points) on 4 vCPUs (AMD EPYC).", "r²SCAN single point with band energies (16 atoms, 48 k-points, bands at 70 k-points): 5 s on 16 vCPUs (AMD EPYC).", "r²SCAN single point with band energies, 2 runs (16 atoms, 48 k-points): 7 s (bands at 7 k-points) and 10 s (bands at 22 k-points) on 4 vCPUs (AMD EPYC).", "r²SCAN+SOC single point with band energies (16 atoms, 24 k-points, bands at 10 k-points): 5 s on 16 vCPUs (AMD EPYC).", "Together these used 8.9 vCPU-minutes."]}}